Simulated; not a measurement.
{"material": "amorphous Sb₁₇Ge₁₃Te₅₉Se₁₁", "nominal_atomic_percent": {"Ge": 13.0, "Sb": 17.0, "Se": 11.0, "Te": 59.0}, "how_its_cells_were_made": "A learned potential (a NEP) cooled 6 melts of about 100 atoms (starting temperature 1200 K) at 0.7 K/ps, under 0.3 GPa, and another, PET-MAD, annealed them. VASP, in r²SCAN+rVV10 without spin, then relaxed each glass's atoms and volume at 0 K. The melts were cooled under a load, which was chosen to bring six trial glasses near their measured densities. So fast a quench leaves more disorder than a real glass has, and the composition may really crystallise or unmix.", "cells": 6, "density": {"method": "The volume that VASP's r²SCAN+rVV10 gave after the learned potential's quench.", "known_error": "It was about 4% under the measured density in 32 chalcogenide glasses and films.", "g_per_cm3": 5.54}, "thermal_conductivity": {"method": "Calculated by the harmonic theory of Allen and Feldman, in r²SCAN+rVV10 without spin, by our plane-wave PAW DFT code. That relaxed each cell's atoms again at its volume, to 0.003 eV/Å, and found its force constants by perturbation theory, at 300 eV and Γ. They were interpolated to 4×4×4 wavevectors, with the long-ranged forces of the Born charges. Those forces are left out in cells 1, 3 and 5, and the levels there are smeared by 0.05 eV. A mode's diffusivity sums its couplings to the others by the heat flux, and we gave that sum's delta function a Gaussian's standard deviation of 0.27 to 0.29 meV, which is four spacings of the lower half of the modes. The modes have Bose–Einstein statistics, and the structure is frozen at every temperature. Anharmonicity, the long free paths of sound waves, any electrons' heat and a film's interfaces are left out.", "known_error": "It usually reads low, and it failed its check on changes. For about 35 chalcogenide glasses and films at room temperature, it gave a median of about 0.75 of the measured value, and 0.6 to 1.15 for eight in ten. Most bulk selenides read about 0.7, as did Ge₂Sb₂Te₅, the best-measured film, while one laboratory's films and two Te-rich glasses mostly read high. It followed the changes among bulk Ge–Ga–Se glasses, but among like tellurides it did worse than assuming none. Other temperatures are unchecked, and many such glasses soften or crystallise below 600 K.", "numerical_tests": "In tests on about ten chalcogenide cells, another k-point moved the value at 300 K by up to 4%, and the recommended 500 eV by about 1% at most. Leaving out the Born charges' forces lowered it by 2 to 6%. VASP's force constants, with our own sum, gave 7% more in one cell. Twice the atoms moved GeSe₂'s by −1 ± 3%.", "cautions": ["Some of these results are doubtful; see the notes after them."], "at_300_k_w_per_m_k": 0.147, "its_standard_error_over_the_cells": 0.003, "by_cell_at_300_k_w_per_m_k": {"1": 0.138, "2": 0.139, "3": 0.149, "4": 0.142, "5": 0.152, "6": 0.159}, "thermal_diffusivity_at_300_k_mm2_per_s": 0.124, "by_temperature_w_per_m_k": {"100 K": 0.138, "150 K": 0.143, "200 K": 0.145, "250 K": 0.146, "300 K": 0.147, "400 K": 0.147, "500 K": 0.147, "600 K": 0.148}, "notes_on_the_results": {"cautions": ["In cells 1, 3, 5 and 6, some interpolated modes away from Γ are imaginary, and are left out.", "Cell 1: Its response to a field was very uneven, or off by over 10% by the program's estimate, so it was run again without the field."]}}, "minimum_thermal_conductivity": {"method": "Cahill and Pohl's formula, for comparison, with the speeds of sound from Voigt's averages of VASP's r²SCAN+rVV10 elastic constants. For those a learned potential proposed how the ions follow a strain.", "known_error": "It reads high. For about 35 chalcogenides, the value at 300 K was a median 1.3 times the measured one, and 1.1 to 2.1 for eight in ten. Such cells' Young's moduli average about 14% under the measured ones, so the speeds are probably a little low.", "longitudinal_and_transverse_speeds_km_per_s": [2.24, 1.2], "at_300_k_w_per_m_k": 0.24, "at_high_temperature_w_per_m_k": 0.25}, "thermodynamics": {"method": "Our harmonic sums over the same r²SCAN+rVV10 modes of our DFT code, at constant volume.", "known_error": "They weren't checked against measurements. They leave out anharmonicity, expansion, the glass transition and the configurational entropy.", "heat_capacity_j_per_g_k": {"100 K": 0.177, "150 K": 0.197, "200 K": 0.206, "250 K": 0.21, "300 K": 0.213, "400 K": 0.215, "500 K": 0.216, "600 K": 0.217}, "vibrational_entropy_at_300_k_j_per_k_and_mole_of_atoms": 48.4, "zero_point_energy_mev_per_atom": 19.0}, "vibrations": {"method": "Our sums over the same harmonic r²SCAN+rVV10 modes and Allen–Feldman diffusivities of our DFT code, with the cells pooled. A participation ratio is 1 where all atoms share a mode's energy equally.", "known_error": "They weren't checked against measurements. In four cells of various glasses, VASP's wavenumbers agreed within about 5 cm⁻¹ (root mean square). So small a cell describes the lowest band poorly, and overstates a localised mode's participation ratio.", "columns": ["per cent of the modes", "their mean diffusivity in mm²/s", "per cent of the conductivity at 300 K", "their mean participation ratio at Γ", "per cent of the infrared intensity at Γ, by the Born charges of cells 2, 4 and 6"], "by_wavenumber_per_cm": {"0 to 20": [3.5, 0.514, 14.7, 0.39, 1.2], "20 to 40": [12.0, 0.265, 26.2, 0.47, 5.0], "40 to 60": [15.9, 0.187, 24.3, 0.48, 7.9], "60 to 80": [15.3, 0.136, 17.0, 0.44, 11.0], "80 to 100": [11.1, 0.084, 7.6, 0.32, 11.2], "100 to 120": [6.2, 0.051, 2.5, 0.19, 14.1], "120 to 140": [8.0, 0.053, 3.4, 0.22, 14.5], "140 to 160": [9.0, 0.038, 2.7, 0.19, 11.1], "160 to 180": [6.4, 0.018, 0.9, 0.11, 5.1], "180 to 200": [2.8, 0.01, 0.2, 0.05, 5.7], "200 to 220": [3.6, 0.007, 0.2, 0.04, 4.3], "220 to 240": [2.7, 0.006, 0.1, 0.04, 2.9], "240 to 260": [2.1, 0.003, 0.0, 0.03, 3.4], "260 to 280": [1.1, 0.003, 0.0, 0.03, 1.9], "280 to 300": [0.4, 0.001, 0.0, 0.03, 0.6]}}, "dielectric_response": {"method": "Perturbation theory in r²SCAN+rVV10 by our DFT code, on one shifted k-point, with the ions' part from the harmonic modes at Γ. One soft mode can dominate that part in a cell, so these are medians over cells 2, 4 and 6.", "known_error": "These weren't checked against measurements, and defect levels in a quenched cell's gap can inflate them. In 99 chalcogenide cells the electronic constant was a median 6% above that of a method in VASP, and the static one 9%. In cells 2, 4 and 6, the program warned that the k-points may be too few for this response.", "electronic_dielectric_constant": 20.1, "static_dielectric_constant": 44.8, "mean_born_charges_e": {"Ge": 2.43, "Sb": 3.53, "Se": -2.34, "Te": -1.17}}, "run_times": ["r²SCAN+rVV10 relaxation, perturbation theory with a field and Allen–Feldman sums in our DFT code, 4 runs (98 to 102 atoms): 3,045 to 3,395 s each on 16 vCPUs (AMD EPYC).", "r²SCAN+rVV10 relaxation, perturbation theory and Allen–Feldman sums in our DFT code, 3 runs (98 atoms): 1,074 to 3,041 s each on 16 vCPUs (AMD EPYC)."]}